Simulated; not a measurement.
{"formula": "Zr3Ni4Bi2Sb2", "space_group": "I-42m", "property": "Seebeck coefficient against doping and temperature", "of": {"carriers": "electrons"}, "method": {"name": "Boltzmann equation at a constant relaxation time, on HSE06's bands with spin–orbit coupling, as our own script fitted them to its levels and r²SCAN's", "program": "The DFT code and BoltzTraP2 26.3.1", "known_error": "In our tests on 16 doped crystals with gaps under 1 eV in r²SCAN, it missed 66 measured coefficients by 20 μV/K in the median, and nine in ten by under 70."}, "notes": ["BoltzTraP2 interpolated the bands from 213 k-points that symmetry leaves distinct, and misses further points near the edges by about 3 meV.", "In an intermetallic compound of a transition metal, HSE06 can make the gap far too wide.", "Each mass is that of one parabolic band with as many electrons and the same conductivity or Seebeck coefficient. Those are of the electrons alone, and count the undoped crystal's own among them.", "The values without an axis are for grains of all orientations side by side.", "While one sign of carrier conducts, the coefficient depends on how the relaxation time changes with energy, and not on its length. The second set of values has scattering in proportion to the density of states, which in doped crystals missed measurements by more, nearly always falling short, and sometimes had the wrong sign.", "Doping only moves the Fermi level in the static crystal's bands, which is crude at 10²¹ per cm³. Phonon drag and polarons are left out, and whether the crystal can be so doped or so heated isn't calculated.", "The remaining notes are on the crystal's structure and ground state.", "Without spin–orbit coupling, the gap in r²SCAN of a compound of Pb, Bi or Po can be far wider than the real one, as it is in PbTe and Bi₂Te₃."], "caution": "Some of these results are doubtful; see the notes after them.", "values": {"net_doping_per_cm3": [1e+18, 1e+19, 1e+20, 1e+21], "seebeck_coefficient_microvolt_per_K": {"300 K": [-503, -312, -145, -50], "600 K": [-517, -420, -234, -93], "900 K": [-114, -370, -291, -128]}, "seebeck_coefficient_with_scattering_by_density_of_states_microvolt_per_K": {"300 K": [-402, -219, -92, -28], "600 K": [-450, -334, -161, -47], "900 K": [-73, -294, -212, -70]}, "seebeck_coefficient_by_axis_microvolt_per_K": {"a": {"300 K": [-484, -295, -139, -54], "600 K": [-452, -415, -234, -100], "900 K": [22, -314, -296, -137]}, "c": {"300 K": [-534, -338, -153, -44], "600 K": [-613, -426, -233, -83], "900 K": [-466, -455, -285, -115]}}, "conductivity_over_relaxation_time_1e18_per_ohm_m_s": {"300 K": [0.041, 0.41, 4.2, 41], "600 K": [0.048, 0.42, 4.2, 40], "900 K": [0.31, 0.51, 4.1, 39]}, "conductivity_over_relaxation_time_by_axis_1e18_per_ohm_m_s": {"a": {"300 K": [0.038, 0.37, 3.5, 35], "600 K": [0.043, 0.35, 3.5, 35], "900 K": [0.33, 0.46, 3.5, 34]}, "c": {"300 K": [0.046, 0.48, 5.6, 53], "600 K": [0.058, 0.54, 5.6, 51], "900 K": [0.26, 0.61, 5.3, 48]}}, "undoped_seebeck_coefficient_microvolt_per_K": {"300 K": 62, "600 K": -16, "900 K": -57}, "undoped_seebeck_coefficient_with_scattering_by_density_of_states_microvolt_per_K": {"300 K": -296, "600 K": -44, "900 K": -24}, "undoped_seebeck_coefficient_by_axis_microvolt_per_K": {"a": {"300 K": 332, "600 K": 175, "900 K": 79}, "c": {"300 K": -1088, "600 K": -659, "900 K": -455}}, "undoped_conductivity_over_relaxation_time_1e18_per_ohm_m_s": {"300 K": 2.5e-05, "600 K": 0.024, "900 K": 0.3}, "undoped_conductivity_over_relaxation_time_by_axis_1e18_per_ohm_m_s": {"a": {"300 K": 3e-05, "600 K": 0.027, "900 K": 0.34}, "c": {"300 K": 1.4e-05, "600 K": 0.016, "900 K": 0.23}}, "undoped_carriers_of_each_sign_per_cm3": {"300 K": 290000000000000.0, "600 K": 2.9e+17, "900 K": 4e+18}, "fermi_level_above_the_conduction_band_bottom_eV": {"300 K": [-0.07, -0.01, 0.08, 0.28], "600 K": [-0.21, -0.1, 0.04, 0.27], "900 K": [-0.27, -0.2, -0.02, 0.25]}, "conductivity_mass_in_electron_masses": {"300 K": [0.69, 0.69, 0.67, 0.69], "600 K": [0.68, 0.68, 0.68, 0.7], "900 K": [0.69, 0.69, 0.69, 0.72]}, "seebeck_mass_in_electron_masses": {"300 K": [1.1, 1.1, 1.3, 1.7], "600 K": [1.3, 1.3, 1.4, 1.6], "900 K": [1.5, 1.5, 1.5, 1.6]}, "highest_power_factor_over_relaxation_time_1e10_W_per_m_K2_s": {"300 K": 10, "600 K": 35, "900 K": 64}, "doping_at_that_power_factor_per_cm3": {"300 K": 8e+20, "600 K": 9e+20, "900 K": 1e+21}, "seebeck_coefficient_at_that_power_factor_microvolt_per_K": {"300 K": -55, "600 K": -100, "900 K": -128}, "with_a_coefficient_of_at_least_100_microvolt_per_K": {"highest_power_factor_over_relaxation_time_1e10_W_per_m_K2_s": {"300 K": 9.3}, "doping_at_that_power_factor_per_cm3": {"300 K": 2e+20}, "seebeck_coefficient_at_that_power_factor_microvolt_per_K": {"300 K": -101}}, "gap_of_these_bands_eV": 0.59}, "structure": {"cell": {"a": 6.12, "c": 12.205}, "sites": [["Zr", "2a", 0, 0, 0], ["Zr", "4d", 0, 0.5, 0.25], ["Ni", "8i", 0.2379, 0.2379, 0.1334], ["Bi", "4c", 0, 0.5, 0], ["Sb", "4e", 0, 0, 0.2619]], "relaxed_in": "r²SCAN", "starting_structure": "a calculated one from the Open Quantum Materials Database"}, "ground_state": {"method": "r²SCAN", "program": "dft", "energy_above_hull_meV_per_atom": 0, "magnetic_order": "none"}, "notes_on_the_results": {"notes": ["The bands are r²SCAN's, corrected by a fit to HSE06's own levels at 35 k-points. Near the edges the fit misses a point that is left out of it by about 6 meV, on average.", "The bands have a gap of 0.59 eV, against a gap of 0.56 eV in r²SCAN with spin–orbit coupling. HSE06 was made self-consistent on a thin k-mesh, which can widen a narrow gap by about 0.05 eV.", "Within 0.3 eV of their bottom, the conduction bands have minima at the zone-boundary point k = (0, 0, 1) (one valley), at the zone-boundary point k = (0, 0, 1) (one valley, 0.05 eV higher) and at the zone-boundary point k = (0, 0, 1) (one valley, 0.13 eV higher). Here k is in the reciprocal axes of the conventional cell. Valleys with a barrier of under 15 meV between them count as one.", "The undoped crystal's own electrons and holes change the coefficient by 10 μV/K or more up to 10¹⁸ per cm³ at 600 K and up to 10¹⁹ at 900 K, and the second set's often at heavier doping and lower temperature too. Those values hang on the gap, and on giving electrons and holes the same relaxation time.", "The undoped values hang on the gap, and the coefficient above all on the assumption that electrons and holes have the same relaxation time. At 300 K the two sets disagree even in its sign, so the bands alone don't settle it. At 300 K they hold only for a perfect crystal, since a real one's defects can outnumber so few carriers. At 300 K the coefficient can be tens of μV/K off, since the sums count no state over 18 kT from the Fermi level.", "The highest power factor is sought among the dopings of 10¹⁷ to 10²¹ per cm³ that give the coefficient the carriers' own sign, and leave the Fermi level within 0.5 eV of the gap. At 900 K it is still rising at one of those limits. At 300 K its coefficient is under 100 μV/K in size, so the carriers' own conduction of heat would leave a poor thermoelectric."]}, "run_times": {"this_property": ["r²SCAN+SOC single point with band energies, 8 runs (11 atoms, 75 k-points): from 12 s (bands at 16 k-points) to 49 s (bands at 54 k-points) on 16 vCPUs, summing to 3.8 min.", "Gaussian-process model of a hybrid's correction to the bands, 3 runs: 2 s each on 4 vCPUs (Intel Xeon), summing to 6 s.", "HSE06+SOC single point with band energies, 3 runs (11 atoms, 16 k-points, light settings): from 1.9 min (bands at 12 k-points) to 2.4 min (bands at 9 k-points) on 16 vCPUs, summing to 6.7 min.", "BoltzTraP2, band interpolation and Boltzmann transport (11 atoms, 18 bands, 213 irreducible k-points): 5 s on 4 vCPUs (Intel Xeon).", "BoltzTraP2, band interpolation and search for valleys (11 atoms, 18 bands, 213 irreducible k-points): 3 s on 4 vCPUs (Intel Xeon).", "Together these used 2.8 vCPU-hours."]}}